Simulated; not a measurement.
{"formula": "Ag4SnF10", "space_group": "I4/m", "property": "magnetic ground state among collinear orders", "method": {"name": "r²SCAN", "program": "dft", "known_error": "On oxides and halides that come out as metals without a U in our tests, it told rightly whether a magnet has a net moment or is an antiferromagnet in 25 of 44, and gave moments to 32 of 38 that have no magnetic order. Its competing phases and elements may have used any of our builds. Put on one zero, their energies agreed within 0.13 meV per atom in nine of ten, but about one magnetic run in fifty ended in another state."}, "notes": ["The moments are spins alone, and a site's is that within a sphere whose radius is about 0.4 of its atom's shortest bond.", "A label such as F1 counts that element's sites, in the structure's order.", "The values with spin–orbit coupling rest on a further run, with no atom moved and the spins started along c. All the others leave it out.", "Without a U, r²SCAN can turn an insulating oxide or halide with moments into a metal.", "r²SCAN can give a metal moments that are too large, or that the real one lacks, and can choose the wrong order."], "caution": "Some of these results are doubtful; see the notes after them.", "values": {"magnetic_order": "ferromagnetic", "kind_of_order_is_decided_in_this_method": false, "net_moment_μB_per_formula_unit": 2.0, "magnetisation_T": 0.12, "site_moments_μB": {"Ag": 0.34, "F1": 0.18, "F2": 0.04}, "spin_polarisation_at_fermi_level_percent": -100, "whole_band_gap_of_the_insulating_spin_eV": 2.4, "with_spin_orbit": {"sizes_of_spin_moments_μB": {"Ag": 0.33, "F": {"from": 0.03, "to": 0.17}}, "net_spin_moment_μB_per_formula_unit": 1.94}, "without_it_on_the_same_k_points": {"sizes_of_spin_moments_μB": {"Ag": 0.34, "F": {"from": 0.04, "to": 0.18}}, "net_spin_moment_μB_per_formula_unit": 2.0}, "list_of_orders": [{"order": "parallel spins", "energy_meV_per_magnetic_atom": 0}, {"order": "spins opposed in none of the Ag–Ag pairs at 3.71 Å, none at 3.76 Å, all at 3.82 Å and none at 5.40 Å", "energy_meV_per_magnetic_atom": 2.5}, {"order": "spins opposed in none of the Ag–Ag pairs at 3.71 Å, all at 3.76 Å, all at 3.82 Å and none at 5.40 Å", "energy_meV_per_magnetic_atom": 7.4}, {"order": "spins opposed in none of the Ag–Ag pairs at 3.71 Å, all at 3.76 Å, none at 3.82 Å and none at 5.40 Å", "energy_meV_per_magnetic_atom": 7.6}, {"order": "spins opposed in all of the Ag–Ag pairs at 3.71 Å, half at 3.76 Å, half at 3.82 Å and 1/3 at 5.40 Å", "energy_meV_per_magnetic_atom": 48}]}, "structure": {"cell": {"a": 8.589, "c": 5.395}, "sites": [["Ag", "8h", 0.1978, 0.4134, 0], ["Sn", "2a", 0, 0, 0], ["F", "4d", 0, 0.5, 0.25], ["F", "16i", 0.1147, 0.1645, 0.2258]], "relaxed_in": "r²SCAN", "starting_structure": "a calculated one from the Alexandria database"}, "ground_state": {"method": "r²SCAN", "program": "dft", "energy_above_hull_meV_per_atom": 69}, "notes_on_the_results": {"notes": ["By their coarse meshes of k-points, the list's energies can be several meV off.", "The polarisation is averaged over about 0.1 eV, and is negative since it favours the minority spin.", "The magnetic order is undecided, since the lowest states are too close to rank with confidence. One of them has opposed spins and no net moment, and the values are for another.", "This is the lowest state found from nine collinear starts. The list's distances and energies, per Ag, are from rougher runs with fewer k-points, on the structure relaxed from parallel spins. With the full k-points, and relaxed only where that promised a gain, the best other state lies 2.5 meV per Ag higher. The list leaves out further states, from +25 up.", "The ground state's Fermi level lies about 0.2 eV below a gap of about 1.6 eV, with 2 holes between them for every 15 atoms. It is a half-metal, with its gap in the majority spin."]}}